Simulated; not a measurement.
{"formula": "SrNiAl3", "space_group": "Pnma", "property": "electric field gradients and quadrupole couplings", "method": {"name": "r²SCAN", "program": "our DFT code", "known_error": "In our tests on 74 crystals, 83 quadrupole couplings of various elements lay typically 10% from the measured ones, and within 25% four times in five, though small ones can be far off."}, "notes": ["The gradients are for atoms at rest. Vzz is the tensor's principal value of largest size. A coupling is the size of eQVzz/h, for the isotope's tabulated quadrupole moment Q (Stone, IAEA, INDC(NDS)-0833, 2021). A site's number counts its element's sites in the structure's order.", "The gradient at Ni is less sure than the known error says. In our repeats of gradients over 0.3 × 10²¹ V/m² that passed our other checks, our DFT code's and VASP's sizes differed by over a quarter at 17 of 48 sites of Ni and 12 of 44 of Ir, against 4% of all others."], "caution": "Some of these results are doubtful; see the notes after them.", "structure": {"cell": {"a": 8.281, "b": 4.129, "c": 11.13}, "sites": [["Sr", "4c", 0.1774, 0.25, 0.0058], ["Ni", "4c", 0.1092, 0.25, 0.3574], ["Al", "4c", 0.0504, 0.25, 0.5813], ["Al", "4c", 0.3568, 0.25, 0.731], ["Al", "4c", 0.3798, 0.25, 0.2679]], "relaxed_in": "r²SCAN", "starting_structure": "a calculated one from the Alexandria database"}, "values": {"sites": {"Sr": {"Vzz_1e21_V_per_m2": 5.63, "asymmetry": 0.07, "isotope": "87Sr", "quadrupole_coupling_size_MHz": 41.5, "highest_NQR_line_MHz": 6.92}, "Ni": {"Vzz_1e21_V_per_m2": 2.27, "asymmetry": 0.83, "isotope": "61Ni", "quadrupole_coupling_size_MHz": 8.9, "highest_NQR_line_MHz": 4.94}, "Al1": {"Vzz_1e21_V_per_m2": 1.9, "asymmetry": 0.62, "Vzz_axis": "at 59° to its shortest bond (to Ni)", "isotope": "27Al", "quadrupole_coupling_size_MHz": 6.75, "highest_NQR_line_MHz": 1.9}, "Al2": {"Vzz_1e21_V_per_m2": 1.85, "asymmetry": 0.32, "Vzz_axis": "at 88° to its shortest bond (to Ni)", "isotope": "27Al", "quadrupole_coupling_size_MHz": 6.57, "highest_NQR_line_MHz": 1.93}, "Al3": {"Vzz_1e21_V_per_m2": -4.27, "asymmetry": 0.07, "Vzz_axis": "towards a neighbouring Ni", "isotope": "27Al", "quadrupole_coupling_size_MHz": 15.1, "highest_NQR_line_MHz": 4.54}}}, "ground_state": {"method": "r²SCAN", "program": "our DFT code", "energy_above_hull_meV_per_atom": 64, "magnetic_order": "none"}, "notes_on_the_results": {"notes": ["By Löwdin's projections, Al1's p orbital along the axis of Vzz holds 0.68 electrons, and the two across it 0.78 each on average; Al2's p orbital along the axis of Vzz holds 0.68 electrons, and the two across it 0.79 each on average; Al3's p orbital along the axis of Vzz holds 0.86 electrons, and the two across it 0.65 each on average. These counts move charge from anions to cations, so they compare only between sites with like neighbours, and to about 0.03 electron. In our tests such counts followed large changes of a gradient, but not always those of about 10%.", "At Sr and Ni, a coarser mesh of k-points may change the gradient by up to a quarter, or by 0.04 × 10²¹ V/m² where it is small.", "Where the asymmetry is near 1, Vzz's sign and axis say little."]}, "run_times": {"this_property": ["Our DFT code, r²SCAN single point with electric field gradients, 2 runs (20 atoms): 13 s (240 k-points) and 21 s (520 k-points) on 16 vCPUs (AMD EPYC).", "Our DFT code, r²SCAN single point (20 atoms, 240 k-points): 21 s on 16 vCPUs (AMD EPYC).", "Together these used 15 vCPU-minutes."]}}